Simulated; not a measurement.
{"formula": "Zn3Te2Se", "space_group": "Cc", "property": "point defect", "of": {"defect": "interstitial H"}, "method": {"name": "HSE06 supercell at one k-point, with the atoms held where r²SCAN+rVV10 left them after a search in PBEsol, and corrected for its size", "program": "VASP 6.6.1, with our DFT code for the band gap and the permittivities, and pydefect 0.10.1 for the correction", "known_error": "Hydrogen's levels were 0.09 eV from measured ones on average in eight semiconductors."}, "notes": ["Charges from +1 to −1 were calculated, in a supercell of 48 atoms whose images lie 11.1 Å apart. There, at one mean-value k-point, away from Γ, VASP relaxed eleven defect structures with PBEsol, and then, with r²SCAN+rVV10, the best at each charge that the defect held. A relaxation stops, often at its first step in the second functional, once it is predicted to gain under 4 meV more in the first or 8 meV in the second, and that gain is counted. One that runs out of steps may have up to 50 meV left. The size correction (after Kumagai and Oba) uses a static permittivity of 10.1 to 10.2 by axis.", "Only its likeliest places were calculated, so a lower one may have been missed. Only the nearest neighbours are listed, so longer bonds may be left out.", "The remaining notes are on the crystal's structure and ground state.", "The gap in r²SCAN+rVV10 is typically 20 to 30% too narrow, by our tests.", "With spin–orbit coupling a gap in r²SCAN+rVV10 is usually too narrow, so it needn't be nearer the real one than the gap without."], "values": {"host_band_gap_eV": 2.23, "stable_charges": [1, -1], "transition_levels": [{"charges": "+1/-1", "above_valence_band_eV": 1.17, "below_conduction_band_eV": 1.06}]}, "structure": {"cell": {"a": 7.269, "b": 12.589, "c": 7.265, "beta": 109.43}, "sites": [["Zn", "4a", 0, 0.0751, 0], ["Zn", "4a", 0.0044, 0.2396, 0.5187], ["Zn", "4a", 0.0268, 0.4165, 0.0199], ["Te", "4a", 0.3847, 0.0846, 0.1374], ["Te", "4a", 0.3854, 0.253, 0.6371], ["Se", "4a", 0.3853, 0.42, 0.1382]], "relaxed_in": "r²SCAN+rVV10", "starting_structure": "a calculated one from the Alexandria database"}, "ground_state": {"method": "r²SCAN+rVV10", "program": "our DFT code", "energy_above_hull_meV_per_atom": 13, "magnetic_order": "none"}, "notes_on_the_results": {"notes": ["VASP then ran HSE06 on four of the defect's structures and on the perfect cell, with the atoms held. Those are the states that were stable in r²SCAN or might become so, and the hybrid hasn't tested any other charge. The valence-band top is the perfect cell's highest level, moved by r²SCAN's step from its k-point to the true top, and the gap of 2.2 eV is HSE06's by our DFT code. These values leave out spin–orbit coupling, which narrows the ground state's gap by 0.21 eV.", "As the Fermi level rises through the gap, the defect's charge goes from +1 to −1. (+1/−1) lies 1.17 eV above the valence-band top and 1.06 eV below the conduction-band bottom. It takes more than one electron at once (negative U), and there the charge 0 lies 0.58 eV higher.", "Counting from the valence-band top, the study from r²SCAN+rVV10's energies, in the same gap, has (+1/−1) at 1.04 eV.", "At a charge of +1, it has 1 Se at 1.50 Å, and one Zn atom has moved 0.7 Å away from it. At a charge of −1, it has 2 Zn at 1.68 to 1.74 Å."]}, "run_times": {"this_property": ["Our DFT code, r²SCAN single point, 2 runs (12 atoms): 22 s (5×5×5 k-mesh) and 29 s (36 k-points) on 4 vCPUs.", "Our DFT code, r²SCAN single point with band energies, 2 runs (12 atoms, 36 k-points): 11 s (bands at 83 k-points) and 11 s (bands at 19 k-points) on 16 vCPUs (AMD EPYC).", "Our DFT code, r²SCAN single point with band energies (12 atoms, 4×4×4 k-mesh, bands at 4 k-points): 25 s on 4 vCPUs (AMD EPYC).", "Our DFT code, HSE06 single point with band energies (12 atoms, 36 k-points, bands at 2 k-points): 2.5 min on 16 vCPUs (AMD EPYC).", "Our DFT code, r²SCAN DFPT Γ-point phonons, permittivity and Born charges with their ground state (12 atoms, 60 k-points, 5×5×5 k-mesh for the density and further k-points of its own for the field's response): 3.7 min on 16 vCPUs (AMD EPYC).", "pydefect, finite-size charge corrections, 19 runs: 1 to 4 s each on 4 vCPUs (AMD EPYC), summing to 40 s.", "Its runs, timed or not, include those on the perfect crystal, and the semilocal search for the defect's structures."]}}